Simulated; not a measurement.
{"guest": "P", "face": "NiSi(111)", "about": "P on the face and between the atoms under it. That bears on whether it gathers at the face of a growing film of NiSi, or is buried in it. The face was cut from the crystal with a = 5.16, b = 3.36, c = 5.60 Å, with Ni and Si outermost.", "coverage": "1 P atom in the cell, or 1.3 on each nm²", "method": "Plane-wave PAW DFT in VASP 6.6.1, with its usual datasets at 450 eV. rev-vdW-DF2 made the structures, from the proposals of the learned potential PET-MAD. RPBE, BEEF-vdW and r²SCAN+rVV10 are single points on those, with all lengths scaled to each one's own lattice. The face is an ideal one, in a small cell with no other defect, and energies are electronic unless they say otherwise. The slab is Ni36Si40, 10.7 Å thick with its lowest 26 atoms held, in a cell of 0.77 nm² by 24.3 Å. Its k-mesh is 2×3 shifted for structures and 4×5 shifted for energies, which are extrapolated from a Gaussian smearing of 0.2 eV, and have a dipole correction. The slab's runs have no spin, and each state was tested for a magnet from one start in rev-vdW-DF2. As the clean slab relaxed, an atom moved by 0.33 Å from the ideal cut. Against rev-vdW-DF2's, lengths are +1.0% in RPBE, +0.5% in BEEF-vdW, -0.8% in r²SCAN+rVV10. A depth is measured from the surface that a ball of radius 4 Å traces as it rolls over the film's nuclei. An atom is on the face where that is negative, shallow down to 2.15 Å, and deep from there to 4.3 Å.", "search": "PET-MAD relaxed 224 starts of the atom, on the face and under it, and found 11 minima that leave the other atoms on their sites. DFT relaxed the lowest few of each zone, and also started in up to three shallow holes where PET-MAD has no minimum. A zone's state is the lowest that ended there. Any structure in which whole planes of the film had slid was set aside, even if lower, since these values are for the unfaulted film. PET-MAD then tried 96 bands between near minima, and 48 pushes of the atom. A top is the highest saddle that DFT converged on the lowest route that was found between two states, and was followed down on both sides. A route may begin at any site on the face whose depth is less than −0.8 Å, since moves along the face are taken to be easier. A lower state or route may exist, and a hop this near the face needn't have the bulk's barrier. Last, as a test, each buried state with a film atom over 0.6 Å off its clean site was shaken at random, by about 0.08 Å an atom, and relaxed again. One such shake can miss an unstable state.", "known_errors": ["Our check against measurements, mostly quoted ones, had only lone atoms in pure metals, with no halogen and only two on a lattice site. It added the interstitials' zero-point energies. For the deepest H's energy against the enthalpy of solution in the bulk, in 14 cases (H), rev-vdW-DF2 was off by a mean 0.11 eV (24% of their mean size), and by 21% in the changes between them, which met our mark. The first figure is 42% in RPBE, 52% in BEEF-vdW and 23% in r²SCAN+rVV10. For the face's state against the deepest, beside the enthalpy of segregation, in 15 cases (C, S, Si and H), rev-vdW-DF2 was off by a mean 0.29 eV (23% of their mean size), and by 56% in the changes between them, which missed our mark. The first figure is 25% in RPBE, 25% in BEEF-vdW and 30% in r²SCAN+rVV10. Those on a lattice site were off by 0.70 eV (50%) and 0.75 eV (79%), against measurements that we had marked beforehand as weak.", "For the barriers against measured ones, most of which are of diffusion in the bulk and were set beside the inner hop's, in 15 cases (C, H, N and O), rev-vdW-DF2 was off by a mean 0.24 eV (18% of their mean size), and by 34% in the changes between them, which missed our mark. The first figure is 17% in RPBE, 19% in BEEF-vdW and 19% in r²SCAN+rVV10.", "In random samples, the differences between a case's states and tops moved by a mean 0.01 eV (1% of their mean size) and at most 0.10 eV, in 174 cases, with two more k-points each way in rev-vdW-DF2. Lone atoms' formation energies then moved by a mean 0.01 eV (1% of their mean size) and at most 0.14 eV, in 171 cases. The Bader charges' grid wasn't tested.", "Our DFT code, a second code with its own datasets, differed on the energies between states and tops by a mean 0.02 eV (1% of their mean size) and at most 0.14 eV, in 122 cases, and in r²SCAN+rVV10 by a mean 0.02 eV (1% of their mean size) and at most 0.15 eV, in 122 cases. It didn't repeat the formation energies.", "On lattice sites, a larger slab moved those differences in rev-vdW-DF2 by a mean 0.11 eV (13% of their mean size) and at most 0.53 eV, in 18 cases, and the formation energies by a mean 0.09 eV (5% of their mean size) and at most 0.59 eV, in 20 cases.", "Between the atoms, a larger slab moved those differences in rev-vdW-DF2 by a mean 0.08 eV (4% of their mean size) and at most 0.37 eV, in 9 cases, and the formation energies by a mean 0.05 eV (4% of their mean size) and at most 0.20 eV, in 9 cases.", "With three times the starts, on the same potential, 1 of 119 states and 1 of 15 tops were new or over 0.05 eV lower."], "states": {"on the face": {"formation_energy_eV": {"from": "PH3 less 3/2 H2, in the gas", "rev-vdW-DF2": -1.3, "RPBE": -0.9, "BEEF-vdW": -1.21, "r²SCAN+rVV10": -1.3, "range": "0.40 eV, 34% of their mean size", "signs": "agree"}, "in_rev-vdW-DF2": {"depth_Å": -1.61, "height_over_the_clean_face's_outermost_atoms_Å": 0.67, "nearest_neighbours_Å": {"Si": [2.34, 2.34, 2.47], "Ni": [2.55, 2.59]}, "bader_charge_e": -0.79, "largest_move_of_a_film_atom_Å": 0.19, "strain_energy_of_the_film_without_its_guests_on_the_structures_mesh_eV": 0.18, "wavenumbers_cm-1": "175 236 251", "it_and_its_neighbours_Å": "P 0.00 0.00 0.67; Si -1.43 1.60 -0.26; Si 1.91 0.01 -0.69; Si -1.64 -1.75 0.06; Ni 0.23 -1.51 -1.37; Ni 0.92 2.23 -0.26"}}, "shallow": {"formation_energy_eV": {"from": "PH3 less 3/2 H2, in the gas", "rev-vdW-DF2": 2.11, "RPBE": 2.37, "BEEF-vdW": 2.02, "r²SCAN+rVV10": 2.3, "range": "0.35 eV, 16% of their mean size", "signs": "agree"}, "energy_over_that_on_the_face_eV": {"rev-vdW-DF2": 3.41, "RPBE": 3.26, "BEEF-vdW": 3.23, "r²SCAN+rVV10": 3.6, "range": "0.37 eV, 11% of their mean size", "signs": "agree"}, "in_rev-vdW-DF2": {"depth_Å": 1.6, "height_over_the_clean_face's_outermost_atoms_Å": -1.83, "nearest_neighbours_Å": {"Si": [2.26, 2.33, 2.48, 2.49], "Ni": [2.29, 2.31, 2.31, 2.37, 2.46, 2.46]}, "bader_charge_e": -0.89, "largest_move_of_a_film_atom_Å": 1.03, "strain_energy_of_the_film_without_its_guests_on_the_structures_mesh_eV": 2.58, "wavenumbers_cm-1": "242 310 357", "it_and_its_neighbours_Å": "P 0.00 0.00 -1.83; Si 1.44 1.17 -3.13; Ni -1.60 -0.23 -0.21; Ni -0.56 2.07 -0.98; Ni 0.54 -1.67 -0.33; Si -2.14 0.86 -2.16; Ni -1.37 -1.80 -2.53; Ni 0.33 -0.56 -4.20; Ni 2.43 -0.35 -1.65; Si 0.86 0.60 0.41; Si 0.95 -2.21 -2.49"}}, "deep": {"formation_energy_eV": {"from": "PH3 less 3/2 H2, in the gas", "rev-vdW-DF2": 3.19, "RPBE": 3.39, "BEEF-vdW": 3.07, "r²SCAN+rVV10": 3.51, "range": "0.44 eV, 13% of their mean size", "signs": "agree"}, "energy_over_that_on_the_face_eV": {"rev-vdW-DF2": 4.49, "RPBE": 4.28, "BEEF-vdW": 4.28, "r²SCAN+rVV10": 4.81, "range": "0.53 eV, 12% of their mean size", "signs": "agree"}, "in_rev-vdW-DF2": {"depth_Å": 3.36, "height_over_the_clean_face's_outermost_atoms_Å": -3.86, "nearest_neighbours_Å": {"Ni": [2.23, 2.28, 2.3, 2.37, 2.39, 2.52], "Si": [2.24, 2.32, 2.32, 2.43]}, "bader_charge_e": -1.03, "largest_move_of_a_film_atom_Å": 0.65, "strain_energy_of_the_film_without_its_guests_on_the_structures_mesh_eV": 2.37, "wavenumbers_cm-1": "253 338 372", "it_and_its_neighbours_Å": "P 0.00 0.00 -3.86; Ni -0.08 -2.23 -3.93; Si 0.95 1.73 -4.92; Ni 0.74 1.66 -2.48; Ni -0.26 -0.67 -1.68; Si 1.80 -1.00 -2.80; Si -0.85 -0.84 -5.85; Ni 1.55 -0.86 -5.44; Ni -1.47 1.43 -5.08; Si -1.76 0.97 -2.50; Ni -2.38 -0.80 -4.08"}}}, "barriers": {"rates": "By transition-state theory for one atom, at kT/h over the highest in free energy of the top and the two states, with no tunnelling or count of equivalent paths. Only that atom vibrates, harmonically and as in rev-vdW-DF2, with modes under 50 cm⁻¹ raised to that. At a top it has the two modes across its own motion.", "°C": [200, 300, 400], "from the face to the shallow state": {"route": "PET-MAD's route has 2 saddles, of which DFT tried the highest 1. DFT tried the tops of 3 routes.", "inward": {"barrier_eV": {"rev-vdW-DF2": 3.44, "RPBE": 3.29, "BEEF-vdW": 3.27, "r²SCAN+rVV10": 3.65, "range": "0.38 eV, 11% of their mean size"}, "rev-vdW-DF2_zero_point_change_to_the_top_eV": 0.0, "rev-vdW-DF2_prefactor_at_300_°C_per_s": "2.8e+12", "log10_rate_constant_per_s": {"rev-vdW-DF2": [-24.2, -17.8, -13.3], "RPBE": [-22.6, -16.5, -12.2], "BEEF-vdW": [-22.3, -16.3, -12.0], "r²SCAN+rVV10": [-26.4, -19.6, -14.8], "range": [4.1, 3.3, 2.8]}}, "outward": {"no_single_barrier_or_rate": "On PET-MAD the route passes a minimum 2.6 eV under this state, at a depth of -0.0 Å, from which it has to climb 0.8 eV. If it is that deep, it would hold the atom, and the top's height wouldn't give the time that this way takes.", "top_over_this_state_eV": {"rev-vdW-DF2": 0.03, "RPBE": 0.03, "BEEF-vdW": 0.03, "r²SCAN+rVV10": 0.05, "range": "0.02 eV, of values near zero"}}, "top_in_rev-vdW-DF2": {"depth_Å": 1.57, "height_over_the_clean_face's_outermost_atoms_Å": -1.66, "nearest_neighbours_Å": {"Si": [2.25, 2.27, 2.43, 2.66], "Ni": [2.28, 2.34, 2.36, 2.5, 2.51, 2.73]}, "bader_charge_e": -0.95, "largest_move_of_a_film_atom_Å": 1.15, "strain_energy_of_the_film_without_its_guests_on_the_structures_mesh_eV": 2.85, "wavenumbers_cm-1": "306 351", "it_and_its_neighbours_Å": "P 0.00 0.00 -1.66; Si 1.40 0.99 -3.12; Si -2.12 0.73 -2.03; Ni 0.51 -1.80 -0.37; Ni -1.71 -0.51 -0.14; Ni -0.73 1.89 -0.46; Si 0.80 0.41 0.60; Ni 2.44 -0.52 -1.67; Ni -1.34 -1.94 -2.52; Si 0.96 -2.32 -2.52; Ni 0.37 -0.74 -4.26"}, "minima_on_its_two_sides_in_rev-vdW-DF2": {"outer": {"is": "with one of the film's atoms moved by over 1.5 Å", "depth_Å": -0.01, "eV_against_the_top_on_the_structures_mesh": -2.66}, "inner": {"is": "shallow", "depth_Å": 1.61, "eV_against_the_top_on_the_structures_mesh": -0.02}}}, "from the shallow state to the deep state": {"route": "PET-MAD's route has 10 saddles, of which DFT tried the highest 1. DFT tried the tops of 2 routes.", "inward": {"no_single_barrier_or_rate": "In rev-vdW-DF2 on the structures' mesh, the route passes a minimum 3.36 eV under this state, at a depth of -1.6 Å, from which it has to climb 4.40 eV. That minimum would hold the atom, and the top's height wouldn't give the time that this way takes.", "top_over_this_state_eV": {"rev-vdW-DF2": 1.08, "RPBE": 1.02, "BEEF-vdW": 1.06, "r²SCAN+rVV10": 1.22, "range": "0.20 eV, 18% of their mean size"}}, "outward": {"no_single_barrier_or_rate": "In rev-vdW-DF2 on the structures' mesh, the route passes a minimum 4.39 eV under this state, at a depth of -1.6 Å, from which it has to climb 3.38 eV. That minimum would hold the atom, and the top's height wouldn't give the time that this way takes.", "top_over_this_state_eV": {"rev-vdW-DF2": 0.0, "RPBE": 0.0, "BEEF-vdW": 0.01, "r²SCAN+rVV10": 0.01, "range": "0.01 eV, of values near zero"}}, "top_in_rev-vdW-DF2": {"depth_Å": 3.39, "height_over_the_clean_face's_outermost_atoms_Å": -3.87, "nearest_neighbours_Å": {"Ni": [2.21, 2.3, 2.33, 2.34, 2.41, 2.55], "Si": [2.24, 2.31, 2.32, 2.45]}, "bader_charge_e": -1.03, "largest_move_of_a_film_atom_Å": 0.69, "strain_energy_of_the_film_without_its_guests_on_the_structures_mesh_eV": 2.4, "wavenumbers_cm-1": "333 366", "it_and_its_neighbours_Å": "P 0.00 0.00 -3.87; Ni -0.13 -2.20 -3.93; Si 0.92 1.77 -4.91; Ni 0.73 1.67 -2.47; Si 1.80 -0.71 -2.62; Si -0.89 -0.80 -5.86; Ni -0.32 -0.64 -1.66; Ni 1.52 -0.81 -5.45; Ni -1.50 1.46 -5.07; Si -1.78 0.99 -2.52; Ni -2.42 -0.78 -4.09"}, "minima_on_its_two_sides_in_rev-vdW-DF2": {"outer": {"is": "with one of the film's atoms moved by over 1.5 Å", "depth_Å": 3.22, "eV_against_the_top_on_the_structures_mesh": -3.78}, "inner": {"is": "deep", "depth_Å": 3.39, "eV_against_the_top_on_the_structures_mesh": 0.0}}}}, "doubts": ["Some of these results are doubtful; see the notes after them."], "notes_on_the_results": {"doubts": ["The shallow state isn't the lowest that was found. A structure with one of the film's atoms moved by over 1.5 Å lies 2.78 eV lower, in rev-vdW-DF2 on the structures' mesh, and such structures weren't sought for themselves.", "The deep state isn't the lowest that was found. A structure with one of the film's atoms moved by over 1.5 Å lies 3.78 eV lower, in rev-vdW-DF2 on the structures' mesh, and such structures weren't sought for themselves."]}, "run_times": ["rev-vdW-DF2 single points on a crystal at several volumes in VASP (8 atoms): 1,259 s on 16 vCPUs (AMD EPYC).", "RPBE single points on a crystal at several volumes in VASP (8 atoms): 200 s on 16 vCPUs (AMD EPYC).", "BEEF-vdW single points on a crystal at several volumes in VASP (8 atoms): 592 s on 16 vCPUs (AMD EPYC).", "r²SCAN+rVV10 single points on a crystal at several volumes in VASP (8 atoms): 719 s on 16 vCPUs (AMD EPYC).", "a search with the learned potential PET-MAD, 6 runs (76 to 77 atoms): 23 to 7,913 s each on 16 vCPUs (AMD EPYC, Intel Xeon).", "rev-vdW-DF2 relaxation of a slab in VASP, with the learned potential PET-MAD choosing the steps, 16 runs (76 to 77 atoms): 311 to 3,976 s each on 16 vCPUs (AMD EPYC, Intel Xeon).", "rev-vdW-DF2 single point on a slab in VASP, with Bader's charges by critic2, 7 runs (76 to 77 atoms): 626 to 1,560 s each on 16 vCPUs (AMD EPYC, Intel Xeon).", "RPBE, BEEF-vdW and r²SCAN+rVV10 single points on a slab in VASP, 6 runs (76 to 77 atoms): 3,040 to 5,284 s each on 16 vCPUs (AMD EPYC, Intel Xeon).", "rev-vdW-DF2 test for spin in VASP (76 atoms): 4,757 s on 16 vCPUs (AMD EPYC).", "rev-vdW-DF2 test for spin, force constants of a guest, and single point without it in VASP, 5 runs (77 atoms): 2,513 to 7,219 s each on 16 vCPUs (AMD EPYC, Intel Xeon).", "rev-vdW-DF2 search for a saddle in VASP, with the learned potential PET-MAD choosing the steps, 5 runs (77 atoms): 872 to 1,179 s each on 16 vCPUs (AMD EPYC, Intel Xeon).", "rev-vdW-DF2 relaxations from a saddle's two sides in VASP, with the learned potential PET-MAD choosing the steps, 2 runs (77 atoms): 3,337 to 3,713 s each on 16 vCPUs (AMD EPYC).", "rev-vdW-DF2 relaxation of a molecule, and its single points in four functionals, in VASP, 2 runs (2 to 4 atoms): 132 to 197 s each on 16 vCPUs (AMD EPYC)."]}